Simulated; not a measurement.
{"series": "Core levels of the products of the adsorption of AcOH on amorphous SiO₂", "what_changes": "how the surface is ended", "about": "These values are gathered from the members' own records, and the series may have further members that aren't given here. A pair of members is compared in the methods that have both. The methods disagree on it if two put it in opposite orders, each by more than any stated margin, and it's otherwise too close to tell if one is within that margin. Signs are counted likewise. A percentage is null where the mean size is within the margin. Agreement between methods doesn't show that they're right.", "quantities": [{"quantity": "O 1s binding energy from the clean face's vacuum level, in eV", "methods_and_checks": ["Plane-wave PAW DFT in VASP 6.6.1, as the difference of total energies with and without a core hole, corrected on a surface for the hole's periodic images. Each functional takes the same structure, which r²SCAN+rVV10 in our DFT code relaxed, mostly from a learned potential's proposal. Each element's binding energies are tied to one measured line, so the functionals' agreement on their size shows little, and it's their changes between members that test them. The runs have a frozen core, and on our test molecules r²SCAN's 2p shifts of Al, Si, P and S were on average 6 to 7% larger than all-electron PySCF's, by up to 0.6 eV, and some metals' were off by as large a share or more. A small shift whose initial- and final-state parts nearly cancel can be off by a larger one. A member with unlike atoms of an element gives the sort that its note names. Unless the quantity names an element, that atom can be of another element from one member to the next, as the one that binds comes first. Outside metals each face has its own zero, its vacuum level, so a change of binding energy between faces includes that of their potentials, and spectra wouldn't show it as it stands. Members can differ in their site and coverage, and their own records have the known errors."], "members": [{"member": "amorphous SiO₂ with 4.1 Si–CH₃ per nm²", "note": "1s of O in C2H4O2, bonded to C, and to Si of the surface; its sort is unchecked against measurements", "r²SCAN": 536.73, "HSE06": 536.71, "PBEsol": 536.79}, {"member": "amorphous SiO₂ with 2.1 OSiMe₃ and 2.1 OH per nm²", "note": "1s of O in C2H4O2, bonded to C, and to Si of the surface; its sort is unchecked against measurements", "r²SCAN": 536.53, "HSE06": 536.51, "PBEsol": 536.57}, {"member": "dried amorphous SiO₂, with strained, exposed Si and 1.4 free OH per nm²", "note": "1s of O in C2H3O2, bonded to C, and to Si of the surface; its sort is unchecked against measurements", "r²SCAN": 539.16, "HSE06": 539.18, "PBEsol": 539.16}], "agreement": {"margin": 0.1, "all methods": {"on_each_member's_sign": {"agree": 3, "disagree": 0}, "on_each_pair's_order": {"agree": 3, "disagree": 0}}, "HSE06 against r²SCAN": {"on_each_member's_sign": {"agree": 3, "disagree": 0}, "on_each_pair's_order": {"agree": 3, "disagree": 0}, "mean_difference": -0.00667, "mean_absolute_difference_as_percent_of_the_mean_size": 0.0, "mean_absolute_difference_in_changes_between_members_as_percent_of_their_mean_size": 1.5}, "PBEsol against r²SCAN": {"on_each_member's_sign": {"agree": 3, "disagree": 0}, "on_each_pair's_order": {"agree": 3, "disagree": 0}, "mean_difference": 0.0333, "mean_absolute_difference_as_percent_of_the_mean_size": 0.0, "mean_absolute_difference_in_changes_between_members_as_percent_of_their_mean_size": 2.3}}}, {"quantity": "shift from free AcOH's O bonded to C, in eV", "methods_and_checks": ["Plane-wave PAW DFT in VASP 6.6.1, as the difference of total energies with and without a core hole, corrected on a surface for the hole's periodic images. Each functional takes the same structure, which r²SCAN+rVV10 in our DFT code relaxed, mostly from a learned potential's proposal. Each element's binding energies are tied to one measured line, so the functionals' agreement on their size shows little, and it's their changes between members that test them. The runs have a frozen core, and on our test molecules r²SCAN's 2p shifts of Al, Si, P and S were on average 6 to 7% larger than all-electron PySCF's, by up to 0.6 eV, and some metals' were off by as large a share or more. A small shift whose initial- and final-state parts nearly cancel can be off by a larger one. A member with unlike atoms of an element gives the sort that its note names. Unless the quantity names an element, that atom can be of another element from one member to the next, as the one that binds comes first. Outside metals each face has its own zero, its vacuum level, so a change of binding energy between faces includes that of their potentials, and spectra wouldn't show it as it stands. Members can differ in their site and coverage, and their own records have the known errors."], "members": [{"member": "amorphous SiO₂ with 4.1 Si–CH₃ per nm²", "note": "1s of O in C2H4O2, bonded to C, and to Si of the surface; counted from free AcOH's O bonded to C; its sort is unchecked against measurements", "HSE06": -1.49, "PBEsol": -1.47}, {"member": "amorphous SiO₂ with 2.1 OSiMe₃ and 2.1 OH per nm²", "note": "1s of O in C2H4O2, bonded to C, and to Si of the surface; counted from free AcOH's O bonded to C; its sort is unchecked against measurements", "HSE06": -1.69, "PBEsol": -1.69}, {"member": "dried amorphous SiO₂, with strained, exposed Si and 1.4 free OH per nm²", "note": "1s of O in C2H3O2, bonded to C, and to Si of the surface; counted from free AcOH's O bonded to C; its sort is unchecked against measurements", "HSE06": 0.99, "PBEsol": 0.91}]}, {"quantity": "C 1s binding energy from the clean face's vacuum level, in eV", "methods_and_checks": ["Plane-wave PAW DFT in VASP 6.6.1, as the difference of total energies with and without a core hole, corrected on a surface for the hole's periodic images. Each functional takes the same structure, which r²SCAN+rVV10 in our DFT code relaxed, mostly from a learned potential's proposal. Each element's binding energies are tied to one measured line, so the functionals' agreement on their size shows little, and it's their changes between members that test them. The runs have a frozen core, and on our test molecules r²SCAN's 2p shifts of Al, Si, P and S were on average 6 to 7% larger than all-electron PySCF's, by up to 0.6 eV, and some metals' were off by as large a share or more. A small shift whose initial- and final-state parts nearly cancel can be off by a larger one. A member with unlike atoms of an element gives the sort that its note names. Unless the quantity names an element, that atom can be of another element from one member to the next, as the one that binds comes first. Outside metals each face has its own zero, its vacuum level, so a change of binding energy between faces includes that of their potentials, and spectra wouldn't show it as it stands. Members can differ in their site and coverage, and their own records have the known errors."], "members": [{"member": "amorphous SiO₂ with 4.1 Si–CH₃ per nm²", "note": "1s of C in C2H4O2, bonded to 2 O and C, and to C of the surface; its sort is unchecked against measurements", "r²SCAN": 292.82, "HSE06": 292.93, "PBEsol": 292.79}, {"member": "amorphous SiO₂ with 2.1 OSiMe₃ and 2.1 OH per nm²", "note": "1s of C in C2H4O2, bonded to 2 O and C, and to C of the surface; its sort is unchecked against measurements", "r²SCAN": 292.72, "HSE06": 292.83, "PBEsol": 292.69}, {"member": "dried amorphous SiO₂, with strained, exposed Si and 1.4 free OH per nm²", "note": "1s of C in C2H3O2, bonded to 2 O and C; its own record has a doubt; its sort is unchecked against measurements. Its energy was slow to settle, probably as electrons drifted into a level that the hole pulls down, so every functional's value may include some or all of that transfer.", "r²SCAN": 295.2, "HSE06": 295.45, "PBEsol": 295.04}], "agreement": {"margin": 0.1, "all methods": {"on_each_member's_sign": {"agree": 3, "disagree": 0}, "on_each_pair's_order": {"agree": 2, "disagree": 0, "too_close_to_tell": 1}}, "HSE06 against r²SCAN": {"on_each_member's_sign": {"agree": 3, "disagree": 0}, "on_each_pair's_order": {"agree": 2, "disagree": 0, "too_close_to_tell": 1}, "mean_difference": 0.157, "mean_absolute_difference_as_percent_of_the_mean_size": 0.1, "mean_absolute_difference_in_changes_between_members_as_percent_of_their_mean_size": 5.6}, "PBEsol against r²SCAN": {"on_each_member's_sign": {"agree": 3, "disagree": 0}, "on_each_pair's_order": {"agree": 2, "disagree": 0, "too_close_to_tell": 1}, "mean_difference": -0.0733, "mean_absolute_difference_as_percent_of_the_mean_size": 0.0, "mean_absolute_difference_in_changes_between_members_as_percent_of_their_mean_size": 5.2}}}, {"quantity": "shift from free AcOH's C bonded to 2 O and C, in eV", "methods_and_checks": ["Plane-wave PAW DFT in VASP 6.6.1, as the difference of total energies with and without a core hole, corrected on a surface for the hole's periodic images. Each functional takes the same structure, which r²SCAN+rVV10 in our DFT code relaxed, mostly from a learned potential's proposal. Each element's binding energies are tied to one measured line, so the functionals' agreement on their size shows little, and it's their changes between members that test them. The runs have a frozen core, and on our test molecules r²SCAN's 2p shifts of Al, Si, P and S were on average 6 to 7% larger than all-electron PySCF's, by up to 0.6 eV, and some metals' were off by as large a share or more. A small shift whose initial- and final-state parts nearly cancel can be off by a larger one. A member with unlike atoms of an element gives the sort that its note names. Unless the quantity names an element, that atom can be of another element from one member to the next, as the one that binds comes first. Outside metals each face has its own zero, its vacuum level, so a change of binding energy between faces includes that of their potentials, and spectra wouldn't show it as it stands. Members can differ in their site and coverage, and their own records have the known errors."], "members": [{"member": "amorphous SiO₂ with 4.1 Si–CH₃ per nm²", "note": "1s of C in C2H4O2, bonded to 2 O and C, and to C of the surface; counted from free AcOH's C bonded to 2 O and C; its sort is unchecked against measurements", "r²SCAN": -2.44, "HSE06": -2.55, "PBEsol": -2.38}, {"member": "amorphous SiO₂ with 2.1 OSiMe₃ and 2.1 OH per nm²", "note": "1s of C in C2H4O2, bonded to 2 O and C, and to C of the surface; counted from free AcOH's C bonded to 2 O and C; its sort is unchecked against measurements", "r²SCAN": -2.54, "HSE06": -2.65, "PBEsol": -2.48}, {"member": "dried amorphous SiO₂, with strained, exposed Si and 1.4 free OH per nm²", "note": "1s of C in C2H3O2, bonded to 2 O and C; counted from free AcOH's C bonded to 2 O and C; its own record has a doubt; its sort is unchecked against measurements. Its energy was slow to settle, probably as electrons drifted into a level that the hole pulls down, so every functional's value may include some or all of that transfer.", "r²SCAN": -0.06, "HSE06": -0.02, "PBEsol": -0.13}], "agreement": {"margin": 0.1, "all methods": {"on_each_member's_sign": {"agree": 2, "disagree": 0, "too_close_to_tell": 1}, "on_each_pair's_order": {"agree": 2, "disagree": 0, "too_close_to_tell": 1}}, "HSE06 against r²SCAN": {"on_each_member's_sign": {"agree": 2, "disagree": 0, "too_close_to_tell": 1}, "on_each_pair's_order": {"agree": 2, "disagree": 0, "too_close_to_tell": 1}, "mean_difference": -0.06, "mean_absolute_difference_as_percent_of_the_mean_size": 5.2, "mean_absolute_difference_in_changes_between_members_as_percent_of_their_mean_size": 6.0}, "PBEsol against r²SCAN": {"on_each_member's_sign": {"agree": 2, "disagree": 0, "too_close_to_tell": 1}, "on_each_pair's_order": {"agree": 2, "disagree": 0, "too_close_to_tell": 1}, "mean_difference": 0.0167, "mean_absolute_difference_as_percent_of_the_mean_size": 3.8, "mean_absolute_difference_in_changes_between_members_as_percent_of_their_mean_size": 5.2}}}, {"quantity": "shift from free AcOH's O bonded to H and C, in eV", "methods_and_checks": ["Plane-wave PAW DFT in VASP 6.6.1, as the difference of total energies with and without a core hole, corrected on a surface for the hole's periodic images. Each functional takes the same structure, which r²SCAN+rVV10 in our DFT code relaxed, mostly from a learned potential's proposal. Each element's binding energies are tied to one measured line, so the functionals' agreement on their size shows little, and it's their changes between members that test them. The runs have a frozen core, and on our test molecules r²SCAN's 2p shifts of Al, Si, P and S were on average 6 to 7% larger than all-electron PySCF's, by up to 0.6 eV, and some metals' were off by as large a share or more. A small shift whose initial- and final-state parts nearly cancel can be off by a larger one. A member with unlike atoms of an element gives the sort that its note names. Unless the quantity names an element, that atom can be of another element from one member to the next, as the one that binds comes first. Outside metals each face has its own zero, its vacuum level, so a change of binding energy between faces includes that of their potentials, and spectra wouldn't show it as it stands. Members can differ in their site and coverage, and their own records have the known errors."], "members": [{"member": "amorphous SiO₂ with 4.1 Si–CH₃ per nm²", "note": "1s of O in C2H4O2, bonded to H and C; counted from free AcOH's O bonded to H and C; its sort is unchecked against measurements", "r²SCAN": -2.93, "HSE06": -2.95, "PBEsol": -2.95}, {"member": "amorphous SiO₂ with 2.1 OSiMe₃ and 2.1 OH per nm²", "note": "1s of O in C2H4O2, bonded to H and C; counted from free AcOH's O bonded to H and C; its sort is unchecked against measurements", "r²SCAN": -2.87, "HSE06": -2.88, "PBEsol": -2.9}], "agreement": {"margin": 0.1, "all methods": {"on_each_member's_sign": {"agree": 2, "disagree": 0}, "on_each_pair's_order": {"agree": 0, "disagree": 0, "too_close_to_tell": 1}}, "HSE06 against r²SCAN": {"on_each_member's_sign": {"agree": 2, "disagree": 0}, "on_each_pair's_order": {"agree": 0, "disagree": 0, "too_close_to_tell": 1}, "mean_difference": -0.015, "mean_absolute_difference_as_percent_of_the_mean_size": 0.5, "mean_absolute_difference_in_changes_between_members_as_percent_of_their_mean_size": null}, "PBEsol against r²SCAN": {"on_each_member's_sign": {"agree": 2, "disagree": 0}, "on_each_pair's_order": {"agree": 0, "disagree": 0, "too_close_to_tell": 1}, "mean_difference": -0.025, "mean_absolute_difference_as_percent_of_the_mean_size": 0.9, "mean_absolute_difference_in_changes_between_members_as_percent_of_their_mean_size": null}}}, {"quantity": "shift from free AcOH's C bonded to 3 H and C, in eV", "methods_and_checks": ["Plane-wave PAW DFT in VASP 6.6.1, as the difference of total energies with and without a core hole, corrected on a surface for the hole's periodic images. Each functional takes the same structure, which r²SCAN+rVV10 in our DFT code relaxed, mostly from a learned potential's proposal. Each element's binding energies are tied to one measured line, so the functionals' agreement on their size shows little, and it's their changes between members that test them. The runs have a frozen core, and on our test molecules r²SCAN's 2p shifts of Al, Si, P and S were on average 6 to 7% larger than all-electron PySCF's, by up to 0.6 eV, and some metals' were off by as large a share or more. A small shift whose initial- and final-state parts nearly cancel can be off by a larger one. A member with unlike atoms of an element gives the sort that its note names. Unless the quantity names an element, that atom can be of another element from one member to the next, as the one that binds comes first. Outside metals each face has its own zero, its vacuum level, so a change of binding energy between faces includes that of their potentials, and spectra wouldn't show it as it stands. Members can differ in their site and coverage, and their own records have the known errors."], "members": [{"member": "amorphous SiO₂ with 4.1 Si–CH₃ per nm²", "note": "1s of C in C2H4O2, bonded to 3 H and C; counted from free AcOH's C bonded to 3 H and C; its sort is unchecked against measurements", "r²SCAN": -1.99, "HSE06": -2.01, "PBEsol": -1.99}, {"member": "amorphous SiO₂ with 2.1 OSiMe₃ and 2.1 OH per nm²", "note": "1s of C in C2H4O2, bonded to 3 H and C; counted from free AcOH's C bonded to 3 H and C; its sort is unchecked against measurements", "r²SCAN": -1.89, "HSE06": -1.9, "PBEsol": -1.9}, {"member": "dried amorphous SiO₂, with strained, exposed Si and 1.4 free OH per nm²", "note": "1s of C in C2H3O2, bonded to 3 H and C; counted from free AcOH's C bonded to 3 H and C; its sort is unchecked against measurements", "r²SCAN": 0.01, "HSE06": 0.02, "PBEsol": -0.03}], "agreement": {"margin": 0.1, "all methods": {"on_each_member's_sign": {"agree": 2, "disagree": 0, "too_close_to_tell": 1}, "on_each_pair's_order": {"agree": 2, "disagree": 0, "too_close_to_tell": 1}}, "HSE06 against r²SCAN": {"on_each_member's_sign": {"agree": 2, "disagree": 0, "too_close_to_tell": 1}, "on_each_pair's_order": {"agree": 2, "disagree": 0, "too_close_to_tell": 1}, "mean_difference": -0.00667, "mean_absolute_difference_as_percent_of_the_mean_size": 1.0, "mean_absolute_difference_in_changes_between_members_as_percent_of_their_mean_size": 1.5}, "PBEsol against r²SCAN": {"on_each_member's_sign": {"agree": 2, "disagree": 0, "too_close_to_tell": 1}, "on_each_pair's_order": {"agree": 2, "disagree": 0, "too_close_to_tell": 1}, "mean_difference": -0.0167, "mean_absolute_difference_as_percent_of_the_mean_size": 1.3, "mean_absolute_difference_in_changes_between_members_as_percent_of_their_mean_size": 2.0}}}, {"quantity": "shift from the substrate's own line, of a surface atom that the species has changed, in eV", "methods_and_checks": ["Plane-wave PAW DFT in VASP 6.6.1, as the difference of total energies with and without a core hole, corrected on a surface for the hole's periodic images. Each functional takes the same structure, which r²SCAN+rVV10 in our DFT code relaxed, mostly from a learned potential's proposal. Each element's binding energies are tied to one measured line, so the functionals' agreement on their size shows little, and it's their changes between members that test them. The runs have a frozen core, and on our test molecules r²SCAN's 2p shifts of Al, Si, P and S were on average 6 to 7% larger than all-electron PySCF's, by up to 0.6 eV, and some metals' were off by as large a share or more. A small shift whose initial- and final-state parts nearly cancel can be off by a larger one. A member with unlike atoms of an element gives the sort that its note names. Unless the quantity names an element, that atom can be of another element from one member to the next, as the one that binds comes first. Outside metals each face has its own zero, its vacuum level, so a change of binding energy between faces includes that of their potentials, and spectra wouldn't show it as it stands. Members can differ in their site and coverage, and their own records have the known errors."], "members": [{"member": "amorphous SiO₂ with 4.1 Si–CH₃ per nm²", "note": "2p3/2 of surface Si bonded to 2 O and C, and to O of the species; its sort is unchecked against measurements", "r²SCAN": -1.02, "HSE06": -1.01, "PBEsol": -0.94}, {"member": "amorphous SiO₂ with 2.1 OSiMe₃ and 2.1 OH per nm²", "note": "2p3/2 of surface Si bonded to O and 2 C, and to O of the species; its sort is unchecked against measurements", "r²SCAN": -2.19, "HSE06": -2.2, "PBEsol": -2.05}, {"member": "dried amorphous SiO₂, with strained, exposed Si and 1.4 free OH per nm²", "note": "2p3/2 of surface Si bonded to 3 O, and to O of the species; its sort is unchecked against measurements", "r²SCAN": 0.77, "HSE06": 0.8, "PBEsol": 0.75}], "agreement": {"margin": 0.1, "all methods": {"on_each_member's_sign": {"agree": 3, "disagree": 0}, "on_each_pair's_order": {"agree": 3, "disagree": 0}}, "HSE06 against r²SCAN": {"on_each_member's_sign": {"agree": 3, "disagree": 0}, "on_each_pair's_order": {"agree": 3, "disagree": 0}, "mean_difference": 0.01, "mean_absolute_difference_as_percent_of_the_mean_size": 1.3, "mean_absolute_difference_in_changes_between_members_as_percent_of_their_mean_size": 1.4}, "PBEsol against r²SCAN": {"on_each_member's_sign": {"agree": 3, "disagree": 0}, "on_each_pair's_order": {"agree": 3, "disagree": 0}, "mean_difference": 0.0667, "mean_absolute_difference_as_percent_of_the_mean_size": 6.0, "mean_absolute_difference_in_changes_between_members_as_percent_of_their_mean_size": 5.4}}}]}